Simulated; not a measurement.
{"material": "amorphous Hf₀.₆Si₀.₄O₂ on GaSb", "family": "amorphous insulators on silicon, germanium and other cubic channels", "design": {"channel": "GaSb", "host": "Hf", "guest": "Si", "share": 0.4, "nitrogen": 0}, "what": "one periodic stack of amorphous Hf₀.₆Si₀.₄O₂ and GaSb(001), with two interfaces", "formula": "Ga48Hf32O118Sb40Si21", "method": "A stack is periodic, with two abrupt interfaces on GaSb(001), and has no native oxide, interlayer, hydrogen or fixed charge. Both of the channel's faces end in Ga. The insulator has just enough extra anions to take the electrons of the faces' cut bonds. The insulator was melted and quenched between the faces by the learned potential PET-MAD, with every mass set to 25 u, under restraints that keep the channel whole, its back bonds free of anions, the anions apart and the film unpolarised. Then r²SCAN relaxed it for up to about eight steps at one k-point, with the channel's inner planes held, and lined up the two sides by the potentials at their atoms. The insulator's edges are medians over 6 cells of the glass alone, which PET-MAD quenched and r²SCAN relaxed. They are from PBE0 with 1/ε∞ of exact exchange, in one snapshot of PET-MAD's zero-point and 300 K vibrations. The channel's edges are HSE06's at r²SCAN's lattice, with the valence edge raised as spin–orbit coupling raises r²SCAN's. The code is our DFT code, but for the channel's lattice and spin–orbit shift and the glass's ε∞, which are VASP's.", "check_against_measurements": {"summary": "This method failed its check, against internal photoemission from one group on 12 channels and photoemission from seven groups on silicon. Between channels, a change in the insulator's conduction edge over the channel's valence edge was 0.68 eV off (root mean square), where 0.5 was allowed and predicting no change gives 0.70. A change of insulator was 0.69 eV off for electrons, against 0.64, and 0.87 for holes, against 0.92. Without silica, both were about twice as far off as predicting no change. Against internal photoemission, the conduction edges of insulators other than silica lay 0.5 eV too low on silicon, on average, and 0.5 eV too high on germanium. Barriers for holes were 0.7 eV too high on average, and Al₂O₃'s and HfO₂'s on silicon 0.9 to 2.3 eV too high. Nine of the alloy channels weren't compared, SiGe among them. The channel's gap, which the barrier for electrons subtracts, is unchecked, as are the density, the permittivity and the bonds.", "properties": {}}, "caveats": ["The potential feels no long-range field, and it sets where the ions near the interface end up, and so the interface's dipole. Melting eight pairs again in r²SCAN moved their mean barriers by up to 0.7 eV, and the standard errors leave that out.", "A stack has a gap if r²SCAN gives it over 0.3 eV at its one k-point. The others are averaged in, and the mean is unsound if they are the majority.", "By our own rule, a cell is partly crystallised if its cations' strongest Bragg peak is over half a perfect crystal's. Glassy ones have 0.15 to 0.4 of it, and some lie between.", "The hybrid's gaps of these glasses can miss those of real films by about 2 eV either way. Silica's is 9.9 eV against a measured 8.9 (Afanas'ev and Stesmans, 2000)."], "this_stack": {"electron_barrier_ev": 3.238, "hole_barrier_ev": 3.617, "r2scan_gap_at_one_k_point_ev": 1.113}, "mean_of_all_stacks": {"electron_barrier_ev": 2.947, "hole_barrier_ev": 3.909, "percent_with_a_gap": 100.0}, "partly_crystallised": false, "strongest_bragg_peak_of_the_cations": 0.161, "mean_atom_of_the_channel_faces": {"bonds_to_insulator_anions": 2.0, "bonds_to_insulator_cations": 0.0, "bonds_along_the_face": 0.0, "share_with_under_four_bonds": 0.0}, "largest_force_left_ev_angstrom": 0.099, "quench_ps": 13.8, "structure_from_learned_potential": {"lattice_angstrom": [[12.272, 0.0, 0.0], [0.0, 12.272, 0.0], [0.0, 0.0, 33.258]], "sites_fractional": [["Ga", 0.0221, 0.0544, 0.4636], ["Ga", 0.2632, 0.2118, 0.4475], ["Ga", 0.0655, 0.511, 0.4568], ["Ga", 0.2393, 0.7436, 0.4541], ["Ga", 0.5087, 0.9958, 0.4614], ["Ga", 0.6945, 0.2134, 0.4672], ["Ga", 0.5317, 0.542, 0.4664], ["Ga", 0.7646, 0.7236, 0.4634], ["Sb", 0.148, 0.3651, 0.4101], ["Sb", 0.3922, 0.0982, 0.4048], ["Sb", 0.1146, 0.8874, 0.4186], ["Sb", 0.3884, 0.6326, 0.4154], ["Sb", 0.6167, 0.3756, 0.421], ["Sb", 0.8624, 0.1335, 0.4191], ["Sb", 0.645, 0.8706, 0.42], ["Sb", 0.896, 0.6098, 0.4178], ["Ga", 0.9973, 0.2507, 0.3701], ["Ga", 0.2414, 0.9908, 0.3669], ["Ga", 0.001, 0.7521, 0.3707], ["Ga", 0.2604, 0.5067, 0.3682], ["Ga", 0.5027, 0.2541, 0.3687], ["Ga", 0.7545, 0.0007, 0.3703], ["Ga", 0.5111, 0.7575, 0.3701], ["Ga", 0.7506, 0.4955, 0.3721], ["Sb", 0.125, 0.125, 0.3229], ["Sb", 0.375, 0.375, 0.3229], ["Sb", 0.125, 0.625, 0.3229], ["Sb", 0.375, 0.875, 0.3229], ["Sb", 0.625, 0.125, 0.3229], ["Sb", 0.875, 0.375, 0.3229], ["Sb", 0.625, 0.625, 0.3229], ["Sb", 0.875, 0.875, 0.3229], ["Ga", 0.0, 0.0, 0.2767], ["Ga", 0.25, 0.25, 0.2767], ["Ga", 0.0, 0.5, 0.2767], ["Ga", 0.25, 0.75, 0.2767], ["Ga", 0.5, 0.0, 0.2767], ["Ga", 0.75, 0.25, 0.2767], ["Ga", 0.5, 0.5, 0.2767], ["Ga", 0.75, 0.75, 0.2767], ["Sb", 0.125, 0.375, 0.2306], ["Sb", 0.375, 0.125, 0.2306], ["Sb", 0.125, 0.875, 0.2306], ["Sb", 0.375, 0.625, 0.2306], ["Sb", 0.625, 0.375, 0.2306], ["Sb", 0.875, 0.125, 0.2306], ["Sb", 0.625, 0.875, 0.2306], ["Sb", 0.875, 0.625, 0.2306], ["Ga", 0.0, 0.25, 0.1845], ["Ga", 0.25, 0.0, 0.1845], ["Ga", 0.0, 0.75, 0.1845], ["Ga", 0.25, 0.5, 0.1845], ["Ga", 0.5, 0.25, 0.1845], ["Ga", 0.75, 0.0, 0.1845], ["Ga", 0.5, 0.75, 0.1845], ["Ga", 0.75, 0.5, 0.1845], ["Sb", 0.125, 0.125, 0.1384], ["Sb", 0.375, 0.375, 0.1384], ["Sb", 0.125, 0.625, 0.1384], ["Sb", 0.375, 0.875, 0.1384], ["Sb", 0.625, 0.125, 0.1384], ["Sb", 0.875, 0.375, 0.1384], ["Sb", 0.625, 0.625, 0.1384], ["Sb", 0.875, 0.875, 0.1384], ["Ga", 0.0097, 0.9949, 0.092], ["Ga", 0.2485, 0.2482, 0.0914], ["Ga", 0.9995, 0.507, 0.0938], ["Ga", 0.2379, 0.7558, 0.091], ["Ga", 0.5012, 0.0007, 0.0919], ["Ga", 0.7406, 0.2541, 0.0911], ["Ga", 0.5131, 0.4887, 0.0918], ["Ga", 0.7446, 0.75, 0.0919], ["Sb", 0.1259, 0.3854, 0.0487], ["Sb", 0.3756, 0.1209, 0.0446], ["Sb", 0.1157, 0.8734, 0.0369], ["Sb", 0.3715, 0.6151, 0.0555], ["Sb", 0.6218, 0.3675, 0.0365], ["Sb", 0.8769, 0.1242, 0.0534], ["Sb", 0.6178, 0.8723, 0.0441], ["Sb", 0.8741, 0.6287, 0.0479], ["Ga", 0.968, 0.2806, 0.0119], ["Ga", 0.2823, 0.9689, 0.9954], ["Ga", 0.9392, 0.7812, 0.9938], ["Ga", 0.2846, 0.4761, 0.004], ["Ga", 0.4538, 0.2631, 0.9888], ["Ga", 0.767, 0.9937, 0.0064], ["Ga", 0.4714, 0.7431, 0.0062], ["Ga", 0.7867, 0.479, 0.9993], ["O", 0.4322, 0.4902, 0.9107], ["Hf", 0.4149, 0.4102, 0.7253], ["O", 0.1554, 0.8928, 0.6187], ["O", 0.9443, 0.3496, 0.5471], ["O", 0.574, 0.1242, 0.4842], ["Hf", 0.2736, 0.4572, 0.9098], ["O", 0.5251, 0.515, 0.6073], ["Si", 0.932, 0.9841, 0.547], ["Hf", 0.225, 0.5275, 0.6186], ["Hf", 0.2491, 0.2279, 0.6168], ["Hf", 0.853, 0.8797, 0.7966], ["Hf", 0.4713, 0.1697, 0.5354], ["O", 0.6147, 0.5962, 0.9], ["Hf", 0.2172, 0.4531, 0.8014], ["Hf", 0.8032, 0.901, 0.9075], ["O", 0.5802, 0.8855, 0.7045], ["O", 0.801, 0.713, 0.5207], ["O", 0.0953, 0.465, 0.5094], ["O", 0.0986, 0.483, 0.5823], ["Si", 0.1835, 0.763, 0.7179], ["O", 0.1028, 0.9512, 0.8651], ["Si", 0.8119, 0.3483, 0.5431], ["Hf", 0.8803, 0.4122, 0.7268], ["O", 0.1743, 0.7685, 0.831], ["O", 0.7732, 0.267, 0.5082], ["O", 0.3209, 0.3874, 0.6096], ["O", 0.8044, 0.9673, 0.7397], ["Hf", 0.6366, 0.4896, 0.7877], ["O", 0.3967, 0.9987, 0.7237], ["Si", 0.9612, 0.6689, 0.7259], ["Si", 0.7426, 0.3198, 0.8578], ["O", 0.4681, 0.513, 0.6846], ["O", 0.0823, 0.7082, 0.7405], ["O", 0.2679, 0.765, 0.5092], ["O", 0.7332, 0.4594, 0.7436], ["O", 0.4013, 0.8896, 0.657], ["O", 0.1401, 0.1464, 0.4702], ["Hf", 0.6943, 0.0165, 0.5938], ["O", 0.6492, 0.6352, 0.4782], ["O", 0.8319, 0.6412, 0.8985], ["O", 0.6716, 0.162, 0.7296], ["O", 0.5824, 0.6405, 0.7909], ["O", 0.2362, 0.9747, 0.5243], ["O", 0.8119, 0.8489, 0.8521], ["O", 0.5865, 0.8015, 0.8451], ["O", 0.4718, 0.8328, 0.7832], ["O", 0.1317, 0.3023, 0.6488], ["Si", 0.0776, 0.9107, 0.9106], ["Si", 0.482, 0.5883, 0.6451], ["O", 0.9424, 0.5511, 0.745], ["Hf", 0.0263, 0.7611, 0.6385], ["O", 0.1591, 0.1205, 0.7337], ["Hf", 0.9825, 0.3469, 0.9225], ["Hf", 0.284, 0.7202, 0.9356], ["Hf", 0.5398, 0.8423, 0.8965], ["O", 0.6406, 0.8724, 0.6107], ["O", 0.887, 0.3758, 0.976], ["O", 0.7616, 0.3112, 0.5854], ["O", 0.6743, 0.272, 0.8953], ["O", 0.735, 0.5806, 0.9646], ["Si", 0.6638, 0.7515, 0.6288], ["O", 0.8388, 0.8881, 0.9759], ["Hf", 0.7674, 0.26, 0.6401], ["O", 0.5014, 0.3201, 0.5428], ["Hf", 0.3147, 0.2299, 0.8328], ["O", 0.9656, 0.6561, 0.6769], ["O", 0.1644, 0.6201, 0.4699], ["Si", 0.7202, 0.6457, 0.9237], ["O", 0.5013, 0.1702, 0.945], ["O", 0.0614, 0.3601, 0.7235], ["O", 0.0842, 0.0129, 0.9404], ["O", 0.0176, 0.892, 0.7951], ["Hf", 0.393, 0.092, 0.9064], ["O", 0.0107, 0.6651, 0.5275], ["Hf", 0.8045, 0.1322, 0.7624], ["O", 0.8616, 0.3508, 0.6731], ["Hf", 0.7319, 0.8396, 0.7166], ["O", 0.6984, 0.4291, 0.8379], ["Si", 0.1556, 0.3704, 0.6891], ["Si", 0.0917, 0.0095, 0.6156], ["O", 0.2846, 0.0775, 0.9544], ["O", 0.8143, 0.0665, 0.8987], ["O", 0.7177, 0.111, 0.9772], ["O", 0.4328, 0.9239, 0.5017], ["O", 0.9494, 0.1086, 0.733], ["O", 0.4301, 0.7089, 0.905], ["O", 0.9842, 0.8752, 0.6767], ["Hf", 0.4326, 0.4491, 0.5661], ["O", 0.3377, 0.1606, 0.5695], ["O", 0.8899, 0.283, 0.7626], ["O", 0.9957, 0.5031, 0.9129], ["O", 0.3595, 0.6354, 0.6319], ["O", 0.1805, 0.8976, 0.7236], ["Hf", 0.0535, 0.2212, 0.7633], ["O", 0.5242, 0.5366, 0.5234], ["O", 0.5578, 0.694, 0.6506], ["O", 0.8295, 0.0357, 0.8114], ["Hf", 0.0486, 0.995, 0.709], ["O", 0.0254, 0.6863, 0.8764], ["O", 0.3088, 0.4935, 0.7578], ["O", 0.2699, 0.3218, 0.7101], ["O", 0.1838, 0.7367, 0.6701], ["O", 0.6861, 0.7771, 0.9259], ["O", 0.0098, 0.0637, 0.5199], ["Hf", 0.3337, 0.886, 0.7627], ["Si", 0.5769, 0.1857, 0.6961], ["O", 0.4674, 0.2445, 0.714], ["O", 0.8703, 0.7565, 0.7433], ["O", 0.1573, 0.3466, 0.9171], ["Si", 0.0696, 0.3882, 0.549], ["O", 0.3561, 0.8438, 0.5723], ["O", 0.2288, 0.6123, 0.8848], ["O", 0.8685, 0.3225, 0.8769], ["O", 0.7535, 0.7661, 0.6639], ["Si", 0.3263, 0.8796, 0.5268], ["O", 0.6286, 0.9758, 0.9099], ["Si", 0.5801, 0.7703, 0.798], ["O", 0.1814, 0.4939, 0.6743], ["Hf", 0.8986, 0.1517, 0.8541], ["Hf", 0.3164, 0.1557, 0.7202], ["O", 0.4114, 0.9382, 0.8945], ["O", 0.1524, 0.103, 0.5902], ["O", 0.3103, 0.1454, 0.66], ["O", 0.3473, 0.1786, 0.7798], ["Si", 0.128, 0.8925, 0.8224], ["O", 0.2977, 0.7412, 0.7404], ["Hf", 0.2972, 0.8, 0.6247], ["O", 0.3019, 0.3981, 0.8497], ["O", 0.7696, 0.4725, 0.5352], ["O", 0.5116, 0.4067, 0.7717], ["O", 0.804, 0.0112, 0.5499], ["O", 0.3312, 0.1954, 0.4967], ["O", 0.1699, 0.3019, 0.7977], ["O", 0.6223, 0.2705, 0.663], ["O", 0.9227, 0.7498, 0.5918], ["O", 0.1705, 0.6814, 0.5952], ["O", 0.9823, 0.6809, 0.9564], ["Hf", 0.1641, 0.6189, 0.5341], ["O", 0.2526, 0.5699, 0.9587], ["O", 0.1156, 0.5623, 0.8206], ["Si", 0.4978, 0.5967, 0.9223], ["O", 0.9445, 0.8664, 0.5249], ["O", 0.5722, 0.0936, 0.5718], ["O", 0.5017, 0.6326, 0.969], ["O", 0.4468, 0.1806, 0.8607], ["O", 0.0456, 0.2373, 0.9679], ["O", 0.6904, 0.6716, 0.5911], ["O", 0.957, 0.8653, 0.9128], ["O", 0.2993, 0.5381, 0.5539], ["O", 0.9784, 0.9811, 0.5927], ["O", 0.0112, 0.1499, 0.813], ["O", 0.2338, 0.9495, 0.8025], ["O", 0.7654, 0.2231, 0.8243], ["O", 0.0182, 0.1957, 0.8933], ["Hf", 0.1434, 0.158, 0.9293], ["Hf", 0.1995, 0.1315, 0.5302], ["Si", 0.919, 0.7461, 0.5434], ["O", 0.5376, 0.073, 0.6728], ["Si", 0.9585, 0.6292, 0.9129], ["Si", 0.482, 0.9575, 0.6866], ["O", 0.3558, 0.8251, 0.9776], ["O", 0.691, 0.8171, 0.7769], ["O", 0.1702, 0.8213, 0.9236], ["O", 0.1511, 0.2861, 0.5525], ["Hf", 0.6778, 0.5978, 0.5397], ["O", 0.3471, 0.3661, 0.9717], ["Hf", 0.6621, 0.1317, 0.9246], ["O", 0.0758, 0.0664, 0.6584], ["O", 0.772, 0.1012, 0.6346], ["O", 0.2483, 0.1476, 0.8803], ["Si", 0.1345, 0.6578, 0.8526]]}, "structure_after_r2scan": {"lattice_angstrom": [[12.272, 0.0, 0.0], [0.0, 12.272, 0.0], [0.0, 0.0, 33.258]], "sites_fractional": [["Ga", 0.0182, 0.0629, 0.4615], ["Ga", 0.2591, 0.2205, 0.4445], ["Ga", 0.0578, 0.5206, 0.4555], ["Ga", 0.233, 0.7504, 0.4527], ["Ga", 0.5037, 0.0049, 0.4614], ["Ga", 0.6899, 0.2224, 0.4671], ["Ga", 0.5254, 0.5516, 0.4654], ["Ga", 0.7577, 0.7338, 0.4604], ["Sb", 0.1433, 0.3735, 0.4098], ["Sb", 0.3895, 0.1035, 0.4041], ["Sb", 0.1099, 0.8932, 0.4176], ["Sb", 0.3839, 0.6408, 0.4148], ["Sb", 0.6122, 0.3829, 0.4212], ["Sb", 0.8566, 0.1402, 0.4187], ["Sb", 0.6414, 0.8808, 0.4195], ["Sb", 0.8909, 0.6165, 0.417], ["Ga", 0.9972, 0.2524, 0.37], ["Ga", 0.2418, 0.9913, 0.3664], ["Ga", 0.0007, 0.7535, 0.3698], ["Ga", 0.2615, 0.5093, 0.3677], ["Ga", 0.5044, 0.2569, 0.3684], ["Ga", 0.7561, 0.0041, 0.3695], ["Ga", 0.5125, 0.7608, 0.3697], ["Ga", 0.7498, 0.4962, 0.3718], ["Sb", 0.125, 0.125, 0.3229], ["Sb", 0.375, 0.375, 0.3229], ["Sb", 0.125, 0.625, 0.3229], ["Sb", 0.375, 0.875, 0.3229], ["Sb", 0.625, 0.125, 0.3229], ["Sb", 0.875, 0.375, 0.3229], ["Sb", 0.625, 0.625, 0.3229], ["Sb", 0.875, 0.875, 0.3229], ["Ga", 0.0, 0.0, 0.2767], ["Ga", 0.25, 0.25, 0.2767], ["Ga", 0.0, 0.5, 0.2767], ["Ga", 0.25, 0.75, 0.2767], ["Ga", 0.5, 0.0, 0.2767], ["Ga", 0.75, 0.25, 0.2767], ["Ga", 0.5, 0.5, 0.2767], ["Ga", 0.75, 0.75, 0.2767], ["Sb", 0.125, 0.375, 0.2306], ["Sb", 0.375, 0.125, 0.2306], ["Sb", 0.125, 0.875, 0.2306], ["Sb", 0.375, 0.625, 0.2306], ["Sb", 0.625, 0.375, 0.2306], ["Sb", 0.875, 0.125, 0.2306], ["Sb", 0.625, 0.875, 0.2306], ["Sb", 0.875, 0.625, 0.2306], ["Ga", 0.0, 0.25, 0.1845], ["Ga", 0.25, 0.0, 0.1845], ["Ga", 0.0, 0.75, 0.1845], ["Ga", 0.25, 0.5, 0.1845], ["Ga", 0.5, 0.25, 0.1845], ["Ga", 0.75, 0.0, 0.1845], ["Ga", 0.5, 0.75, 0.1845], ["Ga", 0.75, 0.5, 0.1845], ["Sb", 0.125, 0.125, 0.1384], ["Sb", 0.375, 0.375, 0.1384], ["Sb", 0.125, 0.625, 0.1384], ["Sb", 0.375, 0.875, 0.1384], ["Sb", 0.625, 0.125, 0.1384], ["Sb", 0.875, 0.375, 0.1384], ["Sb", 0.625, 0.625, 0.1384], ["Sb", 0.875, 0.875, 0.1384], ["Ga", 0.0082, 0.9963, 0.0923], ["Ga", 0.2495, 0.2463, 0.0918], ["Ga", 0.9992, 0.5077, 0.0945], ["Ga", 0.2376, 0.7542, 0.0916], ["Ga", 0.5016, 0.0009, 0.0913], ["Ga", 0.7402, 0.2517, 0.0899], ["Ga", 0.512, 0.4891, 0.0917], ["Ga", 0.743, 0.7499, 0.092], ["Sb", 0.1227, 0.3819, 0.05], ["Sb", 0.3715, 0.1183, 0.0434], ["Sb", 0.111, 0.868, 0.0387], ["Sb", 0.3666, 0.6107, 0.0553], ["Sb", 0.6155, 0.3656, 0.0354], ["Sb", 0.8741, 0.119, 0.0511], ["Sb", 0.6145, 0.8685, 0.0432], ["Sb", 0.8709, 0.6247, 0.0486], ["Ga", 0.9685, 0.2772, 0.0122], ["Ga", 0.2751, 0.961, 0.9973], ["Ga", 0.935, 0.7767, 0.9956], ["Ga", 0.2748, 0.4732, 0.0041], ["Ga", 0.4427, 0.2615, 0.9868], ["Ga", 0.7638, 0.9864, 0.0046], ["Ga", 0.4663, 0.7383, 0.0062], ["Ga", 0.781, 0.4772, 0.9998], ["O", 0.427, 0.4903, 0.91], ["Hf", 0.4036, 0.4251, 0.7235], ["O", 0.1414, 0.9092, 0.6158], ["O", 0.932, 0.3621, 0.5491], ["O", 0.5675, 0.1345, 0.4838], ["Hf", 0.2675, 0.4533, 0.9113], ["O", 0.511, 0.5293, 0.6075], ["Si", 0.9199, 0.0054, 0.5439], ["Hf", 0.2125, 0.54, 0.6179], ["Hf", 0.2387, 0.2426, 0.6147], ["Hf", 0.8395, 0.884, 0.7951], ["Hf", 0.4623, 0.1878, 0.5334], ["O", 0.611, 0.5963, 0.9027], ["Hf", 0.2167, 0.4582, 0.8038], ["Hf", 0.7901, 0.8897, 0.905], ["O", 0.561, 0.897, 0.703], ["O", 0.7922, 0.7291, 0.5178], ["O", 0.0789, 0.479, 0.5089], ["O", 0.0873, 0.4969, 0.5812], ["Si", 0.1683, 0.7808, 0.7161], ["O", 0.1048, 0.961, 0.8707], ["Si", 0.8004, 0.3641, 0.5421], ["Hf", 0.868, 0.4226, 0.7257], ["O", 0.1597, 0.7718, 0.8387], ["O", 0.7676, 0.2783, 0.508], ["O", 0.3105, 0.4029, 0.6085], ["O", 0.7775, 0.9779, 0.7399], ["Hf", 0.623, 0.4943, 0.7877], ["O", 0.3798, 0.0115, 0.722], ["Si", 0.9477, 0.6838, 0.7229], ["Si", 0.7308, 0.3181, 0.8559], ["O", 0.4572, 0.5338, 0.6846], ["O", 0.0675, 0.7242, 0.7383], ["O", 0.2573, 0.7771, 0.5077], ["O", 0.723, 0.4708, 0.7445], ["O", 0.3853, 0.9059, 0.6546], ["O", 0.1359, 0.1549, 0.4674], ["Hf", 0.6845, 0.0347, 0.5912], ["O", 0.6414, 0.6471, 0.4756], ["O", 0.8161, 0.6866, 0.9059], ["O", 0.6573, 0.178, 0.7283], ["O", 0.5604, 0.6421, 0.7905], ["O", 0.2312, 0.9896, 0.522], ["O", 0.7873, 0.8501, 0.8487], ["O", 0.5668, 0.7996, 0.8444], ["O", 0.4555, 0.8393, 0.7822], ["O", 0.1225, 0.3198, 0.6467], ["Si", 0.0646, 0.9055, 0.913], ["Si", 0.4683, 0.6061, 0.6442], ["O", 0.9285, 0.5648, 0.741], ["Hf", 0.014, 0.7778, 0.6355], ["O", 0.1429, 0.1385, 0.7304], ["Hf", 0.9662, 0.35, 0.9222], ["Hf", 0.2738, 0.7176, 0.9364], ["Hf", 0.5204, 0.8449, 0.8955], ["O", 0.6346, 0.8892, 0.6081], ["O", 0.8792, 0.3677, 0.9789], ["O", 0.7422, 0.335, 0.5841], ["O", 0.6647, 0.2672, 0.8935], ["O", 0.7312, 0.5903, 0.9685], ["Si", 0.652, 0.7673, 0.6262], ["O", 0.8357, 0.8796, 0.9744], ["Hf", 0.7459, 0.2798, 0.6382], ["O", 0.4911, 0.3381, 0.5407], ["Hf", 0.2968, 0.2258, 0.8333], ["O", 0.9523, 0.6742, 0.6739], ["O", 0.1605, 0.6259, 0.4688], ["Si", 0.7032, 0.6585, 0.9293], ["O", 0.4882, 0.1674, 0.9437], ["O", 0.0467, 0.3694, 0.7214], ["O", 0.0576, 0.0006, 0.9465], ["O", 0.0019, 0.8901, 0.8038], ["Hf", 0.3759, 0.0891, 0.9075], ["O", 0.0041, 0.6893, 0.5236], ["Hf", 0.7877, 0.1404, 0.7622], ["O", 0.8421, 0.3649, 0.6721], ["Hf", 0.7112, 0.8491, 0.7159], ["O", 0.6847, 0.428, 0.837], ["Si", 0.1433, 0.3849, 0.6881], ["Si", 0.0791, 0.0265, 0.6124], ["O", 0.2666, 0.0648, 0.9553], ["O", 0.8017, 0.0572, 0.8966], ["O", 0.7083, 0.0998, 0.975], ["O", 0.4262, 0.9282, 0.4996], ["O", 0.9359, 0.1109, 0.7353], ["O", 0.4219, 0.7062, 0.9072], ["O", 0.9725, 0.8938, 0.6731], ["Hf", 0.4224, 0.4664, 0.5649], ["O", 0.3289, 0.1786, 0.5676], ["O", 0.8766, 0.291, 0.7611], ["O", 0.9224, 0.5033, 0.9174], ["O", 0.3448, 0.6502, 0.6312], ["O", 0.1636, 0.9147, 0.7231], ["Hf", 0.0381, 0.2324, 0.7629], ["O", 0.5168, 0.5532, 0.5227], ["O", 0.5423, 0.7138, 0.6471], ["O", 0.8254, 0.0401, 0.8098], ["Hf", 0.0372, 0.0135, 0.705], ["O", 0.0113, 0.6632, 0.8783], ["O", 0.3038, 0.5025, 0.7595], ["O", 0.2577, 0.3372, 0.7092], ["O", 0.1694, 0.7566, 0.6683], ["O", 0.6551, 0.7852, 0.9307], ["O", 0.0019, 0.082, 0.5175], ["Hf", 0.3198, 0.8997, 0.7623], ["Si", 0.561, 0.1996, 0.6955], ["O", 0.4513, 0.256, 0.7146], ["O", 0.8583, 0.7718, 0.7411], ["O", 0.1218, 0.3861, 0.9112], ["Si", 0.0569, 0.4016, 0.5484], ["O", 0.3451, 0.8562, 0.5705], ["O", 0.2221, 0.6097, 0.886], ["O", 0.8582, 0.3186, 0.8733], ["O", 0.7378, 0.7782, 0.6628], ["Si", 0.3176, 0.8908, 0.5248], ["O", 0.6097, 0.9776, 0.9057], ["Si", 0.5616, 0.7722, 0.797], ["O", 0.1693, 0.5094, 0.6742], ["Hf", 0.887, 0.1509, 0.8535], ["Hf", 0.3017, 0.1696, 0.7188], ["O", 0.3875, 0.9338, 0.8962], ["O", 0.1445, 0.1172, 0.5874], ["O", 0.2979, 0.1606, 0.6584], ["O", 0.3247, 0.1723, 0.7799], ["Si", 0.1167, 0.8946, 0.8277], ["O", 0.2824, 0.7579, 0.7387], ["Hf", 0.2831, 0.8147, 0.6223], ["O", 0.2971, 0.3914, 0.8512], ["O", 0.7627, 0.4881, 0.5313], ["O", 0.5022, 0.411, 0.7691], ["O", 0.7922, 0.0353, 0.5466], ["O", 0.325, 0.2086, 0.4944], ["O", 0.1588, 0.3135, 0.7957], ["O", 0.6017, 0.2867, 0.6623], ["O", 0.9112, 0.7687, 0.5883], ["O", 0.1575, 0.6952, 0.5942], ["O", 0.9835, 0.6802, 0.9579], ["Hf", 0.153, 0.6321, 0.5327], ["O", 0.247, 0.5689, 0.96], ["O", 0.112, 0.5673, 0.8195], ["Si", 0.4914, 0.5952, 0.9234], ["O", 0.9295, 0.8877, 0.5217], ["O", 0.5617, 0.1129, 0.571], ["O", 0.497, 0.6246, 0.9707], ["O", 0.4267, 0.1661, 0.8587], ["O", 0.0546, 0.2482, 0.9677], ["O", 0.6793, 0.6858, 0.589], ["O", 0.9463, 0.8599, 0.9056], ["O", 0.2886, 0.5531, 0.5527], ["O", 0.965, 0.0011, 0.5897], ["O", 0.005, 0.1632, 0.8145], ["O", 0.2187, 0.9489, 0.8045], ["O", 0.751, 0.2217, 0.8219], ["O", 0.9975, 0.1891, 0.8973], ["Hf", 0.1206, 0.1402, 0.9314], ["Hf", 0.1919, 0.1459, 0.5276], ["Si", 0.9093, 0.7663, 0.5399], ["O", 0.5228, 0.0868, 0.6724], ["Si", 0.9367, 0.6327, 0.9163], ["Si", 0.4648, 0.9716, 0.6851], ["O", 0.3485, 0.8195, 0.9787], ["O", 0.6728, 0.8154, 0.7751], ["O", 0.1556, 0.8168, 0.927], ["O", 0.1405, 0.3007, 0.5505], ["Hf", 0.6713, 0.6139, 0.5369], ["O", 0.3309, 0.3627, 0.9685], ["Hf", 0.6531, 0.1256, 0.9226], ["O", 0.0624, 0.0866, 0.6547], ["O", 0.7575, 0.1221, 0.6324], ["O", 0.2328, 0.162, 0.8858], ["Si", 0.1242, 0.6539, 0.8552]]}, "definitions": "The barrier for holes is the channel's valence edge less the insulator's, and that for electrons is the insulator's conduction edge less the channel's. By our own rule, the glass's valence edge passes over one filled level for every 20 anions, which in oxides usually puts it 0.2 to 0.7 eV under the highest, and with nitrogen can put it further. Its conduction edge passes over up to as many empty levels that are spread over fewer than ten atoms.", "run_times": ["r²SCAN and HSE06 on the channel's crystal in our DFT code (8 atoms): 64 s on 16 vCPUs (AMD EPYC).", "melt, quench and vibrations of the glass with PET-MAD, 6 runs (105 atoms): 1,187 to 1,259 s each on 4 vCPUs (Intel Xeon).", "r²SCAN relaxation of the glass in our DFT code, 6 runs (105 atoms): 178 to 429 s each on 16 vCPUs (AMD EPYC, Intel Xeon).", "levels of the glass in our DFT code, once with HSE06 and twice with dielectric-dependent PBE0, 6 runs (105 atoms): 356 to 573 s each on 16 vCPUs (AMD EPYC, Intel Xeon).", "melt and quench of the insulator on the channel with PET-MAD, 10 runs (259 atoms): 1,084 to 1,282 s each on 16 vCPUs (AMD EPYC).", "r²SCAN relaxation of the stack in our DFT code, 10 runs (259 atoms): 357 to 1,014 s each on 16 vCPUs (AMD EPYC, Intel Xeon)."]}